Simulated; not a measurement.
{"formula": "Ba2Sn3O8", "space_group": "C2/m", "property": "point defect", "of": {"defect": "Ba vacancy"}, "method": {"name": "HSE06 supercell at one k-point, with the atoms held where r²SCAN left them after a search in PBEsol, and corrected for its size", "program": "VASP 6.6.1, with our DFT code for the band gap and the permittivities, and pydefect 0.10.1 for the correction", "known_error": "This sort of defect wasn't checked systematically, but donors' levels deeper than 0.1 eV were 0.3 eV from measured ones on average, and anion vacancies' 0.5 eV; it binds localised holes less deeply than our study in r²SCAN, by up to 2 eV in the widest gaps."}, "notes": ["Charges from +4 to −2 were calculated, in a supercell of 65 atoms whose images lie 10.2 Å apart. There, at one mean-value k-point, away from Γ, VASP relaxed 41 defect structures with PBEsol, and then, with r²SCAN, the best at each charge that the defect held. A relaxation stops, often at its first step in the second functional, once it is predicted to gain under 4 meV more in the first or 8 meV in the second, and that gain is counted. One that runs out of steps may have up to 50 meV left. The size correction (after Kumagai and Oba) uses a static permittivity of 9.3 to 10.4 by axis.", "VASP then ran HSE06 on six of the defect's structures and on the perfect cell, with the atoms held. Those are the states that were stable in r²SCAN or might become so, and the hybrid hasn't tested any other charge. The valence-band top is the perfect cell's highest level, moved by r²SCAN's step from its k-point to the true top, and the gap of 3.9 eV is HSE06's by our DFT code. These values leave out spin–orbit coupling, which hardly changes the ground state's gap.", "At a charge of 0 or above, the vacancy's holes can bond the anions around it in many ways. So further starting structures brought those anions together, or moved one towards the empty site. The most promising new structures, if any, were also relaxed in r²SCAN, and count where it finds them clearly lower. A still lower one isn't ruled out.", "Only the nearest neighbours are listed, so longer bonds may be left out.", "The remaining notes are on the crystal's structure and ground state.", "The gap in r²SCAN is typically 20 to 30% too narrow, by our tests."], "caution": "Some of these results are doubtful; see the notes after them.", "values": {"host_band_gap_eV": 3.87, "stable_charges": null, "transition_levels": [{"charges": "+3/+1", "above_valence_band_eV": null, "below_conduction_band_eV": null}, {"charges": "+1/-1", "above_valence_band_eV": null, "below_conduction_band_eV": null}, {"charges": "-1/-2", "above_valence_band_eV": 1.38, "below_conduction_band_eV": 2.49}]}, "structure": {"cell": {"a": 12.628, "b": 6.49, "c": 5.475, "beta": 110.01}, "sites": [["Ba", "4i", 0.2822, 0, 0.832], ["Sn", "2a", 0, 0, 0], ["Sn", "4h", 0, 0.2594, 0.5], ["O", "4i", 0.0914, 0, 0.4031], ["O", "4i", 0.3966, 0, 0.5215], ["O", "8j", 0.0929, 0.2169, 0.8853]], "relaxed_in": "r²SCAN", "starting_structure": "a calculated one, made by putting other elements into a structure from the Materials Project or the Crystallography Open Database and relaxing it with the learned potential PET-OMat"}, "ground_state": {"method": "r²SCAN", "program": "our DFT code", "energy_above_hull_meV_per_atom": 46, "magnetic_order": "none"}, "notes_on_the_results": {"notes": ["The study in r²SCAN has these doubts. The closed shell at a charge of 0 came out unstable beside a stable open one, from whose structure it wasn't started. So a lower form or spin of it may have been missed, and its energy and levels aren't settled. By this method a hole also traps itself in the perfect crystal, by 0.63 eV, so no more than the rest of its depth binds it to the defect. The hybrid ran only on its structures, so a level beside a charge of 0 isn't settled here either.", "At a charge of +2 it was run only without spin, between two states that have spin. So a lower state there may have been missed, and the level that skips it isn't settled.", "As the Fermi level rises through the gap, the defect's charge seems to go from +3 to +1, then −1, then −2. (+3/+1) isn't settled, and came out 0.80 eV above the valence-band top and 3.07 eV below the conduction-band bottom. It takes more than one electron at once, but there the charge +2 lies 0.08 eV higher, so near that a negative U isn't shown. (+1/−1) isn't settled, and came out 1.32 eV above the valence-band top and 2.55 eV below the conduction-band bottom. It takes more than one electron at once (negative U), and there the charge 0 lies 0.58 eV higher. (−1/−2) lies 1.38 eV above the valence-band top and 2.49 eV below the conduction-band bottom.", "Counting from the valence-band top, the study from r²SCAN's energies, in the same gap, has (+3/+2) at 0.76 eV; (+2/+1) at 0.78 eV; (+1/−1) unsettled at 0.96 eV; (−1/−2) at 1.78 eV. That study's energy at a charge of −1 isn't plain r²SCAN's, whose self-interaction tends to spread a carrier. The trapped hole's energy is taken from its orbital, as calculated in the same structure without that carrier. Not all of that study's levels are settled.", "At a charge of −2, its 6 nearest O (at first 2.57 to 2.87 Å away) move by up to 0.3 Å outwards. At a charge of −1, with one unpaired electron and 83% of the atoms' spin on one O, its 6 nearest O (at first 2.57 to 2.87 Å away) move by up to 0.3 Å outwards. At a charge of +1, with one unpaired electron and 74% of the atoms' spin on one O, one O atom nearby moves 2.5 Å, into the empty site, and then has 1 O at 1.36 Å. At a charge of +3, with one unpaired electron and 95% of the atoms' spin on three O, one O atom nearby moves 2.4 Å, into the empty site, and then has 2 O at 1.36 Å.", "At a charge of +1, HSE06 leaves a force of 1.4 eV/Å, net of any in the perfect cell, on an atom, so that state might gain up to some tenths of an eV by relaxing. With self-interaction taken out, the study in r²SCAN traps a hole 1.78 eV from the valence-band top, at a charge of −1. Methods can differ by half an eV or more on such a carrier, even on one structure.", "HSE06 often makes so wide a gap too narrow, by a few tenths of an eV or, in the widest, by over 2 eV, so levels may lie further from one edge or both than is given, and one just inside the true gap may be missed."]}, "run_times": {"this_property": ["Our DFT code, r²SCAN single point (13 atoms, 48 k-points): 6 s on 4 vCPUs (AMD EPYC 9R45).", "Our DFT code, HSE06 single point with band energies (13 atoms, 48 k-points, bands at 3 k-points): 82 s on 16 vCPUs (AMD EPYC).", "Our DFT code, r²SCAN single point with band energies (13 atoms, 100 k-points, bands at 4 k-points): 16 s on 4 vCPUs (AMD EPYC).", "Our DFT code, r²SCAN DFPT Γ-point phonons, permittivity and Born charges with their ground state (13 atoms, 48 k-points, further k-points of its own for the field's response): 29 s on 16 vCPUs (AMD EPYC).", "pydefect, finite-size charge corrections, 55 runs: 2 to 4 s each on 4 vCPUs (AMD EPYC), summing to 2.1 min.", "Its runs, timed or not, include those on the perfect crystal, and the semilocal search for the defect's structures."]}}